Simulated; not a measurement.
{"formula": "Sc6InSn", "space_group": "P4/mmm", "property": "magnetic moments under pressure", "method": {"name": "r²SCAN, from cells of slightly less and more volume with the shape and atoms relaxed, at 0 K", "program": "dft", "known_error": "In our tests of r²SCAN on three strongly magnetic metals, the net moment's fall with pressure was within 12% of the measured one in two of them, but three times too small in YFe₂, and in 29 crystals whose d ln m/d ln V was 1 or more, another meta-GGA found no magnetic order in half, and typically differed by a factor of two in the rest."}, "notes": ["The values leave out spin–orbit coupling.", "The remaining notes are on the crystal's structure and ground state.", "r²SCAN can give a metal moments that are too large, or that the real one lacks, and can choose the wrong order."], "values": {"log_moment_slope_with_log_volume": 0.23, "hydrostatic_bulk_modulus_GPa": 67.6}, "structure": {"cell": {"a": 4.521, "c": 9.035}, "sites": [["Sc", "1a", 0, 0, 0], ["Sc", "1b", 0, 0, 0.5], ["Sc", "4i", 0, 0.5, 0.2496], ["In", "1c", 0.5, 0.5, 0], ["Sn", "1d", 0.5, 0.5, 0.5]], "relaxed_in": "r²SCAN", "starting_structure": "a calculated one from the Alexandria database"}, "ground_state": {"method": "r²SCAN", "program": "dft", "energy_above_hull_meV_per_atom": 14, "magnetic_order": "ferromagnetic"}, "notes_on_the_results": {"notes": ["With 2% less and more volume (steps of 0.02 in ln V), and the shape and atoms relaxed, in the same magnetic order, the pressure changes by +1.40 and −1.30 GPa, which is a bulk modulus of 67.6 GPa. Each 1% of volume changes a by 0.34% and c by 0.33%.", "The integral of the spin density's size, which is 0.62 μB per atom, changes by −0.46% when squeezed and by +0.45% when stretched, so d ln m/d ln V is 0.23. The net moment changes by −0.015 and +0.013 μB per formula unit."]}, "run_times": {"this_property": ["r²SCAN relaxation in a fixed cell, 5 runs (8 atoms, 486 k-points, spin-polarised): from 11 s (1 step) to 31 s (2 steps) on 16 vCPUs, summing to 80 s."]}}